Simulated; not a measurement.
{"formula": "LaIr3Ga2", "space_group": "P6/mmm", "property": "Bader charges", "method": {"name": "r²SCAN, with Bader's analysis of the density", "program": "our DFT code", "known_error": "In our tests on over 100 crystals, our DFT code's and VASP's mean charges of an element differed by 0.01 e in the median, and by about 0.3 e at most, in perchlorates, where our DFT code's match a calculation with all the electrons."}, "notes": ["A Bader charge is not an oxidation state: in a salt it's usually smaller, and in an alloy it also counts how the atoms share the space.", "Our own script averages the atoms' charges, and gives any maximum of the density on a bond between two like atoms of a non-metal or metalloid to those atoms.", "Electrons between the atoms, as in an electride, count as an atom's unless the density has a maximum there.", "The values leave out spin–orbit coupling."], "values": {"mean_charges_e": {"La": 1.68, "Ir": -0.92, "Ga": 0.54}, "mean_basin_volumes_Å3": {"La": 20.4, "Ir": 20.7, "Ga": 11.7}}, "structure": {"cell": {"a": 5.628, "c": 3.863}, "sites": [["La", "1a", 0, 0, 0], ["Ir", "3g", 0.5, 0, 0.5], ["Ga", "2c", "1/3", "2/3", 0]], "relaxed_in": "r²SCAN", "starting_structure": "a calculated one, made by putting other elements into a structure from the Materials Project or the Crystallography Open Database and relaxing it with the learned potential PET-OMat"}, "ground_state": {"method": "r²SCAN", "program": "our DFT code", "energy_above_hull_meV_per_atom": 0, "magnetic_order": "none"}, "run_times": {"this_property": ["Our DFT code, r²SCAN single point with Bader charges (6 atoms, 1,053 k-points): 12 s on 4 vCPUs (AMD EPYC)."]}}